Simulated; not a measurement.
{"formula": "Fe2HBr8", "space_group": "C2/m", "property": "relaxed structure and formation energy", "method": {"name": "r²SCAN+U+rVV10 (U = 2.5 eV on Fe)", "program": "dft", "known_error": "On molecular and organic crystals with hydrogen in our tests, none with a Hubbard U, it put 14 formation energies 0.1 eV per atom below their measured enthalpies, and made volumes 5% too small, on average. Its competing phases and elements may have used any of our builds. Put on one zero, their energies agreed within 0.13 meV per atom in nine of ten, but about one magnetic run in fifty ended in another state."}, "notes": ["The hull is built from a list of measured and predicted phases of these elements, in the same method. Most of those were relaxed by a learned potential and then loosely by DFT, which in a few left the potential's cell as it was.", "The energies of the metals with a U, and of O₂, F₂ and Cl₂, each have a shift that is fitted to measured formation enthalpies.", "A label such as Br1 counts that element's sites, in the structure's order.", "The formation energy is relative to Fe's fitted energy, H₂ molecules and solid Br₂.", "Our list of phases has no other structure of this formula, so none was compared.", "Its gap is called direct or indirect in the zone of the magnetic cell, which is twice as large as the crystal's primitive cell and folds its bands.", "In our tests on five chlorides and bromides, the gap in r²SCAN with a U was up to 1.5 eV too narrow.", "r²SCAN+U+rVV10 can choose the wrong magnetic order, or give one to a crystal that really has none."], "caution": "Some of these results are doubtful; see the notes after them.", "structure": {"cell": {"a": 12.403, "b": 7.879, "c": 6.793, "beta": 99.07}, "sites": [["Fe", "4i", 0.19, 0, 0.7973], ["H", "2a", 0, 0, 0], ["Br", "4i", 0.1307, 0, 0.1242], ["Br", "4i", 0.3766, 0, 0.8389], ["Br", "8j", 0.1202, 0.2474, 0.6429]], "relaxed_in": "r²SCAN+U+rVV10 (U = 2.5 eV on Fe)", "before_relaxation": {"source": "a calculated one from the Alexandria database", "space_group": "C2/m", "cell": {"a": 12.954, "b": 8.631, "c": 7.572, "beta": 102.05}, "sites": [["Fe", "4i", 0.1846, 0, 0.7834], ["H", "2a", 0, 0, 0], ["Br", "4i", 0.134, 0, 0.0794], ["Br", "4i", 0.3645, 0, 0.8353], ["Br", "8j", 0.1197, 0.2252, 0.6413]]}}, "values": {"formation_energy_eV_per_atom": -0.405, "energy_above_hull_meV_per_atom": 122, "band_gap_eV": 0.08, "gap_is_direct": false, "least_direct_gap_eV": 0.12, "density_g_per_cm3": 3.81, "volume_Å3_per_atom": 29.79, "magnetic_order": "antiferromagnetic", "kind_of_order_is_decided_in_this_method": true, "net_moment_μB_per_formula_unit": 0.0, "dimensions_of_bonding": 0, "is_polar": false, "nearest_neighbours_Å": {"H–Br": 1.71, "Fe–Br": 2.29}, "neighbours": {"Fe": "4 Br (1 at 2.29, 2 at 2.32 and 1 at 2.45 Å) [FeBr₄ tetrahedron, angles 105 to 115°]", "H": "2 Br at 1.71 Å (180° apart)", "Br1": "1 H at 1.71 Å and 1 Fe at 2.45 Å", "Br2": "1 Fe at 2.29 Å", "Br3": "1 Fe at 2.32 Å"}, "lowest_mixture_of_other_formulas": [{"formula": "FeBr3", "space_group": "R-3", "share_of_atoms": 0.727, "formation_energy_eV_per_atom": -0.658, "structure_is_from": "the Materials Project"}, {"formula": "HBr", "space_group": "Cmc2_1", "share_of_atoms": 0.182, "formation_energy_eV_per_atom": -0.264, "structure_is_from": "the Materials Project"}, {"formula": "Br2", "share_of_atoms": 0.091}], "energy_above_that_mixture_meV_per_atom": 122}, "notes_on_the_results": {"notes": ["DFT reaches this structure both by itself and after a learned potential has taken the relaxation's first steps. No distortion of lower symmetry was looked for, except any that an order of spins or orbitals brings, so the crystal may be unstable against one.", "The strongest bonds, judged by their lengths, form separate Fe₂HBr₈ groups, and the shortest contact between those is Br–Br at 3.29 Å.", "Occupations of the d shells' natural orbitals, out of 1 for each spin, with U = 2.5 eV on Fe: Fe, majority 1.00 × 4, 0.97 and minority 0.29, 0.28, 0.26, 0.14, 0.13.", "The electrons with a U may settle in several states, and this is the lowest that a search found in this cell."]}, "run_times": {"relaxation_and_ground_state": ["The learned potential PET-OMat, first guess at the structure, which DFT may not use (11 atoms): 16 s on 4 vCPUs (Intel Xeon).", "r²SCAN+U+rVV10 single point, 6 runs (11 atoms): from 7 s (72 k-points, light settings) to 20 s (24 k-points, spin-polarised) on 4 vCPUs, summing to 97 s.", "r²SCAN+U+rVV10 single point, 23 runs (spin-polarised, light settings): from 7 s (22 atoms, 12 k-points) to 45 s (44 atoms, 20 k-points) on 16 vCPUs (Intel Xeon), summing to 5.8 min.", "r²SCAN+U+rVV10 search for the lowest filling of the orbitals, 3 runs (spin-polarised, light settings): from 39 s (22 atoms, 4 k-points) to 1.8 min (11 atoms, 9 k-points) on 4 vCPUs (Intel Xeon), summing to 4.1 min.", "r²SCAN+U+rVV10 relaxation, 6 runs (spin-polarised): from 11 s (11 atoms, 50 k-points, 2 steps) to 74 s (22 atoms, 144 k-points, 5 steps) on 16 vCPUs (Intel Xeon), summing to 3.7 min.", "r²SCAN+U+rVV10 single point with band energies, 4 runs (22 atoms, 144 k-points, spin-polarised): from 34 s (bands at 10 k-points) to 86 s (bands at 140 k-points) on 16 vCPUs (Intel Xeon), summing to 4.0 min.", "Together these used 4.0 vCPU-hours."]}}